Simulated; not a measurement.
{"formula": "TlFeUSe3", "space_group": "Cmcm", "property": "band gap", "method": {"name": "HSE06, without phonons or spin–orbit coupling", "program": "dft", "known_error": "In our tests HSE06 and r²SCAN disagreed on which magnets are half-metals, as on Co₂MnSi and Co₂FeSi, and we have no test of one spin's gap against measurement."}, "notes": ["HSE06 exaggerates a metal's splitting of the spins, and can make a half-metal of one that really has no such gap, or no moments.", "The calculation keeps the crystal's symmetry, so it could miss a gap that needs orbitals or charges to order, or atoms to pair.", "The remaining notes are on the crystal's structure and ground state.", "A partly filled 5f shell has several states in r²SCAN, and a calculation can end in one that is up to 0.1 eV per atom above the lowest, with another gap and another ranking of the magnetic orders.", "The ground state's moments on uranium are the spins alone, without the orbital moments that spin–orbit coupling brings. The real moments on uranium, and their order, may be quite different, or they may vanish.", "r²SCAN puts the filled 5f levels of uranium too high and the empty ones too low, which can close a gap, and then makes its magnetic order unreliable.", "Without a U, r²SCAN+rVV10 can turn an insulating sulfide or selenide with moments into a metal, as r²SCAN did GaV₄S₈ in our tests, though most such metals had no gap in HSE06 either.", "r²SCAN+rVV10 can give a metal moments that are too large, or that the real one lacks, and can choose the wrong order.", "r²SCAN puts the magnetic metals Cr, Fe and Co too low in energy beside many of their compounds, so this crystal's energy above the hull may be too high."], "caution": "Some of these results are doubtful; see the notes after them.", "values": {"band_gap_eV": 0.0, "gap_of_one_spin_eV": 2.96}, "structure": {"cell": {"a": 3.993, "b": 14.77, "c": 10.653}, "sites": [["Tl", "4c", 0, 0.2517, 0.25], ["Fe", "4c", 0, 0.5361, 0.25], ["U", "4a", 0, 0, 0], ["Se", "4c", 0, 0.9329, 0.25], ["Se", "8f", 0, 0.3679, 0.5652]], "relaxed_in": "r²SCAN+rVV10", "starting_structure": "a calculated one from the Alexandria database"}, "ground_state": {"method": "r²SCAN+rVV10", "program": "dft", "energy_above_hull_meV_per_atom": 25, "band_gap_eV": 0.0, "band_gap_with_spin_orbit_eV": 0.0, "magnetic_order": "ferrimagnetic", "kind_of_order_is_decided_in_this_method": false}, "notes_on_the_results": {"notes": ["It is a half-metal in HSE06: the majority spin has a gap of 2.96 eV, with the Fermi level about 1.7 eV above the gap's lower edge.", "HSE06's state is the lower of two that were found with the d or f orbitals filled differently, by 12 meV per atom.", "In r²SCAN+rVV10 it is a half-metal too.", "The remaining notes are on the crystal's structure and ground state.", "The magnetic order is undecided, since the lowest states are too close to rank with confidence."]}, "run_times": {"this_property": ["HSE06 single point with band energies (12 atoms, 81 k-points, bands at 13 k-points, spin-polarised): 25 min on 16 vCPUs (Intel Xeon).", "HSE06 single point with band energies, 2 runs (12 atoms, 81 k-points, bands at 13 k-points, spin-polarised): 23 to 24 min each on 32 vCPUs (Intel Xeon).", "PBEsol+U single point, 3 runs (12 atoms, 10 k-points, spin-polarised): 18 to 37 s each on 4 vCPUs (Intel Xeon), summing to 88 s.", "PBEsol+U search for the lowest filling of the orbitals (12 atoms, 10 k-points, spin-polarised, light settings): 8.2 min on 4 vCPUs (Intel Xeon).", "HSE06 single point with band energies, with its SCF unconverged, 2 runs (12 atoms, 81 k-points, bands at 13 k-points, spin-polarised): 2.6 to 3.5 min each on 32 vCPUs (Intel Xeon).", "Together these used 36 vCPU-hours."]}}